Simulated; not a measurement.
{"formula": "La3Ni7Ga2", "space_group": "R-3m", "property": "relaxed structure and formation energy", "method": {"name": "r²SCAN", "program": "dft", "known_error": "On alloys and other crystals with few anions or none in our tests, it missed measured formation enthalpies by 0.05 eV per atom and volumes by 1.5% on average. Its competing phases and elements may have used any of our builds. Put on one zero, their energies agreed within 0.13 meV per atom in nine of ten, but about one magnetic run in fifty ended in another state."}, "notes": ["A learned potential took the relaxation's first steps, and DFT finished it. No distortion of lower symmetry was looked for, except any that an order of spins or orbitals brings, so the crystal may be unstable against one.", "The hull is built from a list of measured and predicted phases of these elements, in the same method. Most of those were relaxed by a learned potential and then loosely by DFT, which in a few left the potential's cell as it was.", "In our tests the cohesive energies of 22 transition metals missed by 0.4 eV per atom on average, and a compound carries its elements' errors in proportion.", "The states at the Fermi level are averaged over about 0.1 eV.", "A label such as La1 counts that element's sites, in the structure's order.", "The formation energy is relative to double hcp La, ferromagnetic fcc Ni and α-Ga.", "Our list of phases has no other structure of this formula, so none was compared."], "values": {"formation_energy_eV_per_atom": -0.387, "energy_above_hull_meV_per_atom": 43, "cohesive_energy_eV_per_atom": 4.56, "band_gap_eV": 0.0, "states_at_fermi_level_per_eV_per_atom": 0.46, "unenhanced_sommerfeld_coefficient_mJ_per_K2_per_mol_of_atoms": 1.08, "density_g_per_cm3": 8.39, "volume_Å3_per_atom": 15.96, "magnetic_order": "none", "dimensions_of_bonding": 3, "is_polar": false, "nearest_neighbours_Å": {"Ni–Ga": 2.42, "Ni–Ni": 2.51, "La–Ga": 3.03, "La–Ni": 3.03}, "neighbours": {"La1": "6 Ga at 3.03 Å, 12 Ni at 3.26 Å and 2 La at 3.45 Å", "La2": "12 Ni (6 at 3.03 and 6 at 3.08 Å) and 4 La (3 at 3.23 and 1 at 3.45 Å)", "Ni1": "6 Ni at 2.53 Å and 6 La at 3.08 Å [icosahedron]", "Ni2": "2 Ga at 2.42 and 2.50 Å, 5 Ni (2 at 2.51, 1 at 2.53 and 2 at 2.74 Å) and 5 La (2 at 3.03, 1 at 3.08 and 2 at 3.26 Å) [icosahedron]", "Ga": "6 Ni (3 at 2.42 and 3 at 2.50 Å), 3 La at 3.03 Å and 3 Ga at 3.04 Å"}, "lowest_mixture_of_other_formulas": [{"formula": "LaNi4Ga", "space_group": "Cmmm", "share_of_atoms": 0.452, "formation_energy_eV_per_atom": -0.408, "structure_is_by_analogy": true}, {"formula": "La7Ni16", "space_group": "I-42m", "share_of_atoms": 0.274, "formation_energy_eV_per_atom": -0.278, "structure_is_from": "the Materials Project"}, {"formula": "LaNiGa", "space_group": "P2_1/c", "share_of_atoms": 0.274, "formation_energy_eV_per_atom": -0.615, "structure_is_from": "the Materials Project"}], "energy_above_that_mixture_meV_per_atom": 43}, "structure": {"cell": {"a": 5.248, "c": 24.08}, "sites": [["La", "3a", 0, 0, 0], ["La", "6c", 0, 0, 0.1432], ["Ni", "3b", 0, 0, 0.5], ["Ni", "18h", 0.1593, 0.8407, 0.4137], ["Ga", "6c", 0, 0, 0.329]], "relaxed_in": "r²SCAN", "before_relaxation": {"source": "a calculated one from the Alexandria database", "space_group": "R-3m", "cell": {"a": 5.285, "c": 24.313}, "sites": [["La", "3a", 0, 0, 0], ["La", "6c", 0, 0, 0.1426], ["Ni", "3b", 0, 0, 0.5], ["Ni", "18h", 0.1608, 0.8392, 0.4141], ["Ga", "6c", 0, 0, 0.3298]]}}, "notes_on_the_results": {"notes": ["The relaxed crystal is itself among the listed phases, one from Alexandria.", "No lower state came from starting with parallel spins."]}, "run_times": {"relaxation_and_ground_state": ["The learned potential PET-OMat, first guess at the structure, which DFT may not use (12 atoms): 14 s on 4 vCPUs (AMD EPYC).", "r²SCAN single point, 5 runs (12 atoms): from 10 s (196 k-points, light settings) to 22 s (500 k-points) on 4 vCPUs (AMD EPYC), summing to 86 s.", "r²SCAN relaxation (12 atoms, 196 k-points, 5 steps): 12 s on 16 vCPUs (AMD EPYC).", "r²SCAN single point with band energies (12 atoms, 256 k-points, bands at 150 k-points): 66 s on 16 vCPUs (AMD EPYC).", "Together these used 27 vCPU-minutes."]}}